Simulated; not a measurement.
{"formula": "RbBSe3", "space_group": "P2_1/c", "property": "self-trapping of a carrier as a small polaron", "of": {"carrier": "hole"}, "method": {"name": "r²SCAN+rVV10 supercell at one k-point, searched from several distortions in PBEsol, with the carrier's self-interaction avoided by taking its energy from an orbital of the distorted, neutral cell and its forces from a run with a twentieth of it, and corrected for the cell's size", "program": "VASP 6.6.1, with our DFT code for the permittivities, and pydefect 0.10.1 for the correction", "known_error": "In 34 cases in oxides and halides, of which only three were free holes, it agreed with measurement on whether a carrier traps itself."}, "notes": ["A starting distortion around a single atom was calculated for Se, and for no other element.", "The remaining notes are on the crystal's structure and ground state.", "The gap in r²SCAN+rVV10 is typically 20 to 30% too narrow, by our tests."], "structure": {"cell": {"a": 7.211, "b": 12.312, "c": 6.169, "beta": 105.11}, "sites": [["Rb", "4e", 0.2437, 0.0764, 0.2948], ["B", "4e", 0.1982, 0.7294, 0.1789], ["Se", "4e", 0.0353, 0.6921, 0.8633], ["Se", "4e", 0.2969, 0.5872, 0.3384], ["Se", "4e", 0.4427, 0.6805, 0.6767]], "relaxed_in": "r²SCAN+rVV10", "starting_structure": "a measured one from the Crystallography Open Database"}, "values": {"trapping_energy_eV": 0.0}, "ground_state": {"method": "r²SCAN+rVV10", "program": "our DFT code", "energy_above_hull_meV_per_atom": 0, "magnetic_order": "none"}, "notes_on_the_results": {"notes": ["The supercell has 60 atoms, and its images lie 10.6 Å apart. In that cell, at one mean-value k-point, away from Γ, VASP relaxed six starting distortions with PBEsol, and then with r²SCAN+rVV10 the lowest that stayed localised. In r²SCAN+rVV10, at that k-point, the undistorted cell's highest filled orbital is 95% on Se, counting only what lies within spheres about the atoms. The hole's level is the energy of the highest filled orbital of the distorted, neutral cell.", "A localised hole is only metastable, and costs 0.03 eV more than a free one at the valence-band top. So the trapping energy is given as 0, though that cost is within this method's error. Its level lies 0.38 eV above that edge, and the distortion costs 0.41 eV.", "The carrier is shared by two Se, which close from 3.43 to 3.18 Å and hold 36% and 22% of its orbital.", "These energies already include pydefect's correction for the cell's small size, mostly for the ions' polarisation beyond it. It lowers the hole's energy by 0.13 eV and deepens its level by 0.26 eV, but those parts depend on the supercell, and only the totals belong to the crystal. The correction uses a high-frequency permittivity of 3.9 to 5.8 by axis, and a static permittivity of 6.1 to 9.7 by axis."]}, "run_times": {"this_property": ["Our DFT code, r²SCAN single point (20 atoms, 18 k-points): 28 s on 4 vCPUs (AMD EPYC).", "Our DFT code, r²SCAN single point (20 atoms, 90 k-points): 13 s on 16 vCPUs (AMD EPYC).", "Our DFT code, r²SCAN single point with band energies, 3 runs (20 atoms, 18 k-points): from 12 s (bands at 24 k-points) to 17 s (bands at 60 k-points) on 16 vCPUs (AMD EPYC), summing to 42 s.", "Our DFT code, r²SCAN single point with band energies (20 atoms, 18 k-points, bands at 12 k-points): 42 s on 4 vCPUs (AMD EPYC).", "Our DFT code, r²SCAN DFPT Γ-point phonons, permittivity and Born charges with their ground state (20 atoms, 40 k-points, further k-points of its own for the field's response): 3.2 min on 16 vCPUs (Intel Xeon).", "pydefect, finite-size charge corrections, 7 runs: 3 to 8 s each on 4 vCPUs (AMD EPYC), summing to 45 s."]}}